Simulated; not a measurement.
{"formula": "SnNb(PO4)3", "space_group": "R3c", "property": "band gap under pressure", "method": {"name": "r²SCAN, from cells of slightly less and more volume with the shape and atoms relaxed, at 0 K", "program": "dft", "known_error": "In our tests of r²SCAN on nine mostly stiff crystals without moments, the gap's dE/d ln V was on average 1.0 eV from the measured one and its dE/dP 7 meV per GPa, though a soft crystal's error per GPa can be many times that."}, "notes": ["The slopes leave out spin–orbit coupling, which can change them.", "The remaining notes are on the crystal's structure and ground state.", "In a wide-gap oxide of Ti, V, Nb, Ta, Mo or W, the gap in r²SCAN is typically 0 to 15% below the measured edge of absorption, by our tests."], "caution": "Some of these results are doubtful; see the notes after them.", "values": {"gap_slope_with_pressure_meV_per_GPa": null, "gap_slope_with_log_volume_eV": null, "least_direct_gap_slope_with_log_volume_eV": null, "hydrostatic_bulk_modulus_GPa": null}, "structure": {"cell": {"a": 8.679, "c": 22.461}, "sites": [["Sn", "6a", 0, 0, -0.0006], ["Nb", "6a", 0, 0, 0.2125], ["P", "18b", 0.0028, 0.2862, 0.1044], ["O", "18b", 0.0368, 0.2013, 0.7609], ["O", "18b", 0.0392, 0.209, 0.0493], ["O", "18b", 0.1575, 0.4716, 0.1132], ["O", "18b", 0.1666, 0.4689, 0.8259]], "relaxed_in": "r²SCAN", "starting_structure": "a calculated one from the Materials Project"}, "ground_state": {"method": "r²SCAN", "program": "dft", "energy_above_hull_meV_per_atom": 0, "band_gap_eV": 3.6, "band_gap_with_spin_orbit_eV": 3.59, "magnetic_order": "none"}, "notes_on_the_results": {"notes": ["Under pressure the stress doesn't follow the strain smoothly, as happens near a transition, so the numbers that follow may be far off, and don't count as results. With 2% less and more volume (steps of 0.02 in ln V), and the shape and atoms relaxed, the pressure changes by +1.08 and −2.00 GPa, which is a bulk modulus of 77.0 GPa. Each 1% of volume changes a by −0.11% and c by 1.22%. The r²SCAN gap changes by +1 meV when squeezed and by −11 meV when stretched. Those make no single slope. The squeezed side alone gives a dE/d ln V of −0.03 eV and the stretched side −0.53, and neither counts as a result. The least direct gap changes by −13 meV when squeezed and by −1 meV when stretched. Those make no single slope. The squeezed side alone gives a dE/d ln V of 0.63 eV and the stretched side −0.05, and neither counts as a result.", "Its elastic constants didn't settle whether the structure is mechanically stable, and these results are for it with its symmetry kept."]}, "run_times": {"this_property": ["r²SCAN relaxation in a fixed cell, 7 runs (34 atoms, 108 k-points): from 32 s (5 steps) to 46 s (7 steps) on 16 vCPUs (AMD EPYC), summing to 4.7 min.", "r²SCAN single point with band energies, 3 runs (34 atoms, bands at 24 k-points): from 13 s to 18 s (both of those: 25 k-points) on 16 vCPUs (AMD EPYC), summing to 47 s.", "Together these used 87 vCPU-minutes."]}}